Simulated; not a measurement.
{"material": "Hf0.5Zr0.5O2 with Lu on 6.25% of the cation sites and compensating vacancies on 1.56% of the O sites, as a (111) film at -2% biaxial strain", "wanted": "its permittivity, stiffness and piezoelectric constants", "series": ["Hf0.5Zr0.5O2 with 2 X on cation sites and 1 anion vacancy, in a cell of 32 formula units, as a (111) film at -2% strain: the element X changes", "Hf0.5Zr0.5O2 with 2 Lu on cation sites and 1 anion vacancy, in a cell of 32 formula units, as a (111) film: the strain changes", "Fluorite oxides with 2 Lu on cation sites and 1 anion vacancy, in a cell of 32 formula units, as a (111) film at -2% strain: the host changes"], "method": "Plane-wave PAW DFT in our DFT code, at 0 K, in a neutral periodic cell of 32 formula units, Hf15Zr15Lu2O63, with a smooth cutoff centred at 570 eV (510 in HSE06). Structures were searched with the learned potential PET-MAD, and relaxed on the forces of r²SCAN+rVV10. The cations are in one fixed quasi-random arrangement. Vacancies and guest anions are on the lowest sites that a search of each stress-free phase found. The search for the tetragonal phase leans against forms in which Hf and Zr lose their eighth bond, so such a form can lie lower. The film is a bulk cell with no surfaces, whose plane is held at this strain from the same composition's stress-free polar phase (positive is tensile). It can stretch and shear out of that plane. The other phases are clamped to that plane, each in the lowest of the orientations that fit it best. One that wasn't found may last in an orientation that fits less well. Values in r²SCAN, PBEsol and LDA are each relaxed again in that functional, on its own lattice. Gaps are between the last filled and the first empty level on four k-points that include Γ, after a search for lower electronic states, and HSE06's are on the r²SCAN+rVV10 structures. Optical permittivities and Born charges are by perturbation theory, on k-points that our DFT code refines. The ions' harmonic response, the stiffness and the Berry phases are by finite differences on the k-point (¼, ¼, ¼).", "definitions": "Permittivities are relative and at fixed strain, stiffnesses are at fixed field, and piezoelectric constants are the proper ones. All are those of one domain, with no part from moving walls, hopping defects or a change of phase. Axes 1, 2 and 3 are x, y and z, which lie along or near each cell's a, b and c. In the polar phase a is the long axis, and c points along the polarisation as counted from the fluorite structure. The tetragonal phase has a cell like the fluorite's, and its fourfold axis is that of its largest shift, which is usually a. d33f is along the normal of the film, with the plane across it clamped. A mean is a third of the trace. Stiffnesses are the slopes of the stress in the strained state, and C13 is that of σ3. The effective polar frequency is that at which one vibration with all the Born charges' strength would give the ions' part of the permittivity. The shifts are means along axis 3, for a field or a strain along it, and linearity is tested only there. Coordinations are Hoppe's effective ones.", "known_errors": ["Mean errors of r²SCAN+rVV10 against measurements at room temperature, with marks that were set beforehand: monoclinic and polar fluorites' static permittivity, 17% on 4 values (mark 25%); bulk yttria-stabilised zirconia's static permittivity, 21% on 4 values (mark 20%) and 44% on 1 change with doping, which misses; doped tetragonal and cubic films' static permittivity, 41% on 6 values (mark 25%), which misses; yttria-stabilised zirconia's optical permittivity, 9% on 1 value (mark 10%).", "For HfO2 and its alloys alone, the sizes were off by these amounts: static permittivity −31 to +145% (8 values).", "For ZrO2 and its alloys alone, the sizes were off by these amounts: static permittivity −11 to +27% (6 values); optical permittivity +9% (1 value).", "Laboratories differ by up to about half on these permittivities. Stiffnesses, piezoelectric constants, strained films and uncompensated vacancies weren't checked against measurements.", "Against denser k-meshes, in one or two doped cells, the semilocal permittivities, stiffnesses and e33 moved by 0.2% at most, and the shears' e by under 2%, but the one k-point splits tetragonal HfO2's two equal principal values by up to 6%.", "In 16 polar cells VASP, along our DFT code's patterns of shifts, differed on average by 2.9% in the ions' part of ε33, 3.7% in e33 and 0.6% in C33.", "In 3 doped hafnias, the standard deviation between two or three quasi-random arrangements was 0 to 2% in the monoclinic phase's mean static permittivity, 1 to 5% in the polar one's, 18 to 39% in the tetragonal one's and 7 to 43% in e33.", "In 5 doped zirconias, the standard deviation between two or three quasi-random arrangements was 0 to 1% in the monoclinic phase's mean static permittivity, 1 to 10% in the polar one's, 2 to 7% in the tetragonal one's and 3 to 32% in e33."], "doubts": ["Some of these results are doubtful; see the notes after them."], "phases": {"polar orthorhombic (Pca2₁)": {"mean_static_permittivity": {"r²SCAN+rVV10": 21.7, "r²SCAN": 22.2, "PBEsol": 22.9, "LDA": 21.9}, "static_permittivity_normal_to_the_film": {"r²SCAN+rVV10": 22.3, "r²SCAN": 23.0, "PBEsol": 23.6, "LDA": 22.3}, "static_permittivity_11_22_33": {"r²SCAN+rVV10": [18.8, 22.5, 23.7], "r²SCAN": [19.2, 23.3, 24.2], "PBEsol": [19.9, 24.2, 24.5], "LDA": [18.9, 23.0, 23.7]}, "mean_optical_permittivity": {"r²SCAN+rVV10": 4.84, "r²SCAN": 4.81, "PBEsol": 5.26, "LDA": 5.27}, "e33_C_per_m2": {"r²SCAN+rVV10": -1.73, "r²SCAN": -1.46, "PBEsol": -1.62, "LDA": -1.91}, "e31_C_per_m2": {"r²SCAN+rVV10": -0.83, "r²SCAN": -0.97, "PBEsol": -0.8, "LDA": -0.54}, "e32_C_per_m2": {"r²SCAN+rVV10": -1.62, "r²SCAN": -1.55, "PBEsol": -1.53, "LDA": -1.57}, "e15_C_per_m2": {"r²SCAN+rVV10": -0.08, "r²SCAN": -0.11, "PBEsol": -0.09, "LDA": -0.02}, "e24_C_per_m2": {"r²SCAN+rVV10": 0.72, "r²SCAN": 0.73, "PBEsol": 0.77, "LDA": 0.8}, "d33f_pm_per_V": {"r²SCAN+rVV10": -3.02, "r²SCAN": -3.16, "PBEsol": -2.94, "LDA": -2.66}, "C11_C22_C33_GPa": {"r²SCAN+rVV10": [419, 405, 394], "r²SCAN": [403, 405, 402], "PBEsol": [401, 389, 381], "LDA": [430, 407, 390]}, "C23_C13_C12_GPa": {"r²SCAN+rVV10": [140, 142, 181], "r²SCAN": [141, 135, 171], "PBEsol": [138, 140, 176], "LDA": [146, 158, 196]}, "C44_C55_C66_GPa": {"r²SCAN+rVV10": [89, 91, 127], "r²SCAN": [87, 86, 123], "PBEsol": [82, 85, 120], "LDA": [86, 93, 129]}, "gap_eV": {"r²SCAN+rVV10": 3.77, "r²SCAN": 3.86, "PBEsol": 3.36, "LDA": 3.31, "HSE06": 4.9}, "lattice_constants_A": {"r²SCAN+rVV10": [5.204, 5.016, 5.064], "r²SCAN": [5.219, 5.029, 5.08], "PBEsol": [5.197, 5.011, 5.059], "LDA": [5.152, 4.973, 5.016]}, "what_explains_them_in_r²SCAN+rVV10": {"angles_deg": [88.3, 88.5, 88.7], "volume_per_cation_site_A3": 33.01, "density_g_per_cm3": 8.493, "by_element": {"Lu": {"coordination": 6.4, "bond_A": 2.201, "bader_charge_e": 2.2, "mean_born_charge_e": 3.86, "shift_against_O_pm_per_MV_per_cm": 0.89, "shift_against_O_pm_per_percent_of_strain": -1.68}, "Hf": {"coordination": 6.7, "bond_A": 2.117, "bader_charge_e": 2.72, "mean_born_charge_e": 5.21, "shift_against_O_pm_per_MV_per_cm": 0.76, "shift_against_O_pm_per_percent_of_strain": -1.2}, "Zr": {"coordination": 6.7, "bond_A": 2.129, "bader_charge_e": 2.68, "mean_born_charge_e": 5.3, "shift_against_O_pm_per_MV_per_cm": 0.8, "shift_against_O_pm_per_percent_of_strain": -1.21}, "O": {"coordination": 3.4, "bond_A": 2.125, "bader_charge_e": -1.36, "mean_born_charge_e": -2.63}}, "mean_stress_in_the_plane_GPa": -8.1, "anions'_mean_polar_shift_A": 0.281, "vacancies'_and_guest_anions'_sites": [{"what": "anion vacancy", "bonded_sites": ["Hf", "Lu", "Zr"], "nearest_dopant_A": 2.0}], "effective_polar_frequency_per_cm": 317, "ions'_part_of_the_permittivity_33": {"linear": 18.9, "between fields of ±1 MV/cm": 19.0}, "with_the_ions_clamped": {"e33_C_per_m2": 0.61, "C33_GPa": 455}, "ions'_part_of_e33_C_per_m2": {"linear": -2.34, "between strains of ±0.5%": -2.34}}, "second_code": {"method": "VASP 6.6.1, in r²SCAN+rVV10 at 600 eV on a shifted 2×2×2 k-mesh, from its own forces, stresses and Berry phases at our DFT code's structure, with the ions free only along our DFT code's patterns of shifts", "ions'_part_of_the_permittivity_33": {"our DFT code": 18.95, "VASP": 18.63}, "e33_C_per_m2": {"our DFT code": -1.73, "VASP": -1.78}, "C33_GPa": {"our DFT code": 394, "VASP": 395}}}, "tetragonal (P4₂/nmc)": {"orientation": "It has its fourfold axis at about 55° to the film's normal.", "mean_static_permittivity": {"r²SCAN+rVV10": 32.7, "r²SCAN": 33.9, "PBEsol": 34.5, "LDA": 34.5}, "static_permittivity_normal_to_the_film": {"r²SCAN+rVV10": 36.6, "r²SCAN": 34.7, "PBEsol": 37.5, "LDA": 41.3}, "static_permittivity's_principal_values": {"r²SCAN+rVV10": [19.5, 34.8, 43.8], "r²SCAN": [19.4, 40.3, 42.0], "PBEsol": [20.9, 38.0, 44.6], "LDA": [21.4, 32.9, 49.2]}, "mean_optical_permittivity": {"r²SCAN+rVV10": 4.84, "r²SCAN": 4.8, "PBEsol": 5.26, "LDA": 5.33}, "gap_eV": {"r²SCAN+rVV10": 4.55, "r²SCAN": 4.59, "PBEsol": 4.07, "LDA": 3.96, "HSE06": 5.78}, "lattice_constants_A": {"r²SCAN+rVV10": [5.187, 5.075, 5.076], "r²SCAN": [5.221, 5.091, 5.092], "PBEsol": [5.179, 5.071, 5.072], "LDA": [5.103, 5.012, 5.018]}, "share_of_Hf_and_Zr_with_eight_bonds_of_those_that_vacancies_allow": {"r²SCAN+rVV10": 0.57, "r²SCAN": 0.53, "PBEsol": 0.57, "LDA": 0.88}, "what_explains_them_in_r²SCAN+rVV10": {"angles_deg": [87.6, 88.6, 88.2], "volume_per_cation_site_A3": 33.35, "density_g_per_cm3": 8.408, "by_element": {"Lu": {"coordination": 7.5, "bond_A": 2.277, "bader_charge_e": 2.23, "mean_born_charge_e": 3.92, "shift_against_O_pm_per_MV_per_cm": 1.2}, "Hf": {"coordination": 6.6, "bond_A": 2.125, "bader_charge_e": 2.73, "mean_born_charge_e": 5.22, "shift_against_O_pm_per_MV_per_cm": 1.24}, "Zr": {"coordination": 6.7, "bond_A": 2.153, "bader_charge_e": 2.69, "mean_born_charge_e": 5.36, "shift_against_O_pm_per_MV_per_cm": 1.4}, "O": {"coordination": 3.4, "bond_A": 2.146, "bader_charge_e": -1.36, "mean_born_charge_e": -2.64}}, "mean_stress_in_the_plane_GPa": -2.0, "anions'_mean_tetragonal_shift_along_a_b_c_A": [0.24, 0.02, 0.01], "vacancies'_and_guest_anions'_sites": [{"what": "anion vacancy", "bonded_sites": ["Hf", "Hf", "Zr", "Zr"], "nearest_dopant_A": 4.0}], "effective_polar_frequency_per_cm": 245, "ions'_part_of_the_permittivity_33": {"linear": 32.7, "between fields of ±1 MV/cm": 32.9}}}, "monoclinic (P2₁/c)": {"not_found": "It distorted past our own limits for counting it as that phase. It ended 0.27 Å rms from the pure monoclinic phase, with 2 atoms over 0.7 Å from its sites, and 47% of the way to the tetragonal phase."}}, "changes": {"from": "Hf0.5Zr0.5O2 with Lu on 6.25% of the cation sites and compensating vacancies on 1.56% of the O sites, as a (111) film at 0% biaxial strain", "the polar phase's static permittivity normal to the film": {"r²SCAN+rVV10": 0.0, "r²SCAN": 0.1, "PBEsol": 0.0, "LDA": 0.0, "methods_agree_on_the_sign": "too close to tell"}, "the polar phase's e33, in C/m²": {"r²SCAN+rVV10": -0.46, "r²SCAN": -0.35, "PBEsol": -0.43, "LDA": -0.55, "methods_agree_on_the_sign": "yes"}, "the polar phase's d33 with its plane clamped, in pm/V": {"r²SCAN+rVV10": -1.29, "r²SCAN": -1.33, "PBEsol": -1.33, "LDA": -1.33, "methods_agree_on_the_sign": "yes"}, "the tetragonal phase's static permittivity normal to the film, with its fourfold axis at about 55° to the film's normal": {"r²SCAN+rVV10": -9.1, "r²SCAN": -10.0, "PBEsol": -7.1, "LDA": 3.5, "methods_agree_on_the_sign": "no"}}, "r²SCAN+rVV10_structure_of_the_polar_phase": {"cell_A": [[10.407, 0.131, 0.158], [0.107, 10.03, 0.158], [0.107, 0.131, 10.126]], "fractional_positions": {"Lu": "0.9878 0.9962 0.9977; 0.7672 0.4802 0.7411", "Hf": "0.9843 0.9911 0.5016; 0.0185 0.7595 0.2518; 0.9850 0.4921 0.4971; 0.0159 0.2568 0.7507; 0.7345 0.7590 0.4981; 0.7334 0.2568 0.4984; 0.5009 0.7637 0.7417; 0.5151 0.7587 0.2491; 0.4865 0.4917 0.0025; 0.4860 0.4893 0.5017; 0.5165 0.2579 0.7527; 0.2659 0.9889 0.2468; 0.2331 0.7592 0.0001; 0.2313 0.7585 0.4981; 0.2326 0.2614 0.0029", "Zr": "0.0158 0.7572 0.7531; 0.9846 0.4925 0.9997; 0.0182 0.2583 0.2511; 0.7650 0.9868 0.7481; 0.7677 0.9925 0.2536; 0.7426 0.7669 0.0175; 0.7656 0.4901 0.2516; 0.7350 0.2595 0.0022; 0.4861 0.9934 0.9949; 0.4850 0.9954 0.4967; 0.5152 0.2586 0.2510; 0.2594 0.9916 0.7491; 0.2657 0.4872 0.7492; 0.2663 0.4911 0.2503; 0.2332 0.2580 0.4995", "O": "0.8640 0.8523 0.8763; 0.8810 0.8487 0.6248; 0.8716 0.8533 0.3785; 0.8803 0.8505 0.1325; 0.9190 0.5967 0.8238; 0.8199 0.5896 0.5583; 0.9369 0.5867 0.3135; 0.8133 0.5869 0.0672; 0.8745 0.3451 0.8766; 0.8835 0.3485 0.6212; 0.8682 0.3543 0.3763; 0.8830 0.3564 0.1263; 0.9314 0.0849 0.8011; 0.8121 0.0831 0.5635; 0.9349 0.0879 0.3203; 0.8125 0.0916 0.0757; 0.6193 0.8588 0.8709; 0.6292 0.8906 0.6241; 0.6165 0.8912 0.3738; 0.6316 0.9001 0.1258; 0.5762 0.6494 0.5859; 0.6854 0.6634 0.3187; 0.5709 0.6580 0.0681; 0.6166 0.3931 0.8757; 0.6284 0.3847 0.6214; 0.6182 0.3949 0.3747; 0.6322 0.3945 0.1263; 0.6777 0.1500 0.8271; 0.5645 0.1569 0.5709; 0.6824 0.1605 0.3232; 0.5617 0.1610 0.0685; 0.3645 0.8543 0.8719; 0.3779 0.8530 0.6192; 0.3673 0.8523 0.3716; 0.3857 0.8531 0.1204; 0.4467 0.5892 0.8207; 0.3227 0.5925 0.5720; 0.4365 0.5892 0.3208; 0.3195 0.5908 0.0698; 0.3699 0.3541 0.8753; 0.3829 0.3518 0.6249; 0.3703 0.3562 0.3769; 0.3814 0.3532 0.1247; 0.4346 0.0826 0.8111; 0.3143 0.0872 0.5667; 0.4337 0.0862 0.3145; 0.3174 0.0873 0.0650; 0.1200 0.8879 0.8703; 0.1312 0.8933 0.6222; 0.1177 0.8956 0.3741; 0.1384 0.8902 0.1277; 0.1853 0.6546 0.8226; 0.0686 0.6559 0.5707; 0.1850 0.6601 0.3226; 0.0644 0.6621 0.0689; 0.1181 0.3941 0.8736; 0.1325 0.3943 0.6251; 0.1187 0.3942 0.3740; 0.1348 0.4006 0.1249; 0.1829 0.1599 0.8238; 0.0653 0.1587 0.5676; 0.1881 0.1600 0.3182; 0.0699 0.1690 0.0735"}}, "notes_on_the_results": {"doubts": ["In r²SCAN+rVV10, r²SCAN and PBEsol the tetragonal cell has distorted with the cell's own period, and only 53 to 57% of the Hf and Zr that could have eight bonds keep them. That can halve its permittivity. The other methods are in a less distorted form."]}, "run_times": ["one phase's search with PET-MAD, and its r²SCAN+rVV10 relaxations in our DFT code, 6 runs (95 atoms): 791 to 2,570 s each on 4 vCPUs (AMD EPYC).", "one phase's r²SCAN+rVV10 relaxations in our DFT code as a clamped film, with starts and steps from PET-MAD, 3 runs (95 atoms): 148 to 730 s each on 8 vCPUs (AMD EPYC, Intel Xeon).", "r²SCAN+rVV10 relaxations and responses to fields and strains, for 2 phases, in our DFT code (95 atoms): 6,363 s on 16 vCPUs (Intel Xeon).", "the phases relaxed again in r²SCAN, in our DFT code, with steps from PET-MAD (95 atoms): 205 s on 8 vCPUs (Intel Xeon).", "r²SCAN relaxations and responses to fields and strains, for 2 phases, in our DFT code (95 atoms): 2,467 s on 16 vCPUs (AMD EPYC 9755).", "the phases relaxed again in PBEsol, in our DFT code, with steps from PET-MAD (95 atoms): 227 s on 8 vCPUs (Intel Xeon).", "PBEsol relaxations and responses to fields and strains, for 2 phases, in our DFT code (95 atoms): 1,624 s on 16 vCPUs (Intel Xeon).", "the phases relaxed again in LDA, in our DFT code, with steps from PET-MAD (95 atoms): 188 s on 8 vCPUs (AMD EPYC).", "LDA relaxations and responses to fields and strains, for 2 phases, in our DFT code (95 atoms): 1,211 s on 16 vCPUs (Intel Xeon).", "HSE06 single points in our DFT code, with a search for lower electronic states (95 atoms): 22 s on one H100."]}